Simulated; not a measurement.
{"title": "HBr breaking the Si–Si back bond of (*Si)₃Si(OH), on Si(111), with one OH on each top Si atom", "sort": "cleavage of a back bond", "process": "chemical etching, by neutral molecules or atoms in a vacuum, with no ions, light or solvent", "equation": "(*Si)₃Si(OH) + HBr(g) → (*Si)₂SiBr(OH) + *SiH", "notation": "A star marks an atom that is bound to the rest of the solid, a dot a dangling bond, and (g) one molecule or atom in the gas.", "surface": "Si(111), with one OH on each top Si atom.", "molecules": ["HBr, hydrogen bromide"], "series": [{"series": "A molecule breaks one of a surface atom's bonds (the proton's relay: none; the surface: Si(111), with one OH on each top Si atom; the site: 1; the bond: to *Si (a back bond); the atom's end groups: (OH); the atom's bonds to the solid: 3)", "what_changes": "the etchant", "here": "HBr"}, {"series": "A molecule breaks one of a surface atom's bonds (the etchant: HBr; the proton's relay: none; the atom's end groups: (OH); the atom's bonds to the solid: 3; the kind of bond: one to the solid)", "what_changes": "the surface and its site, and where an atom has unlike bonds the one that breaks", "here": "Si(111), with one OH on each top Si atom; site 1; (*Si)₃Si(OH); bond to *Si (a back bond)"}], "method": {"slab": "The slab was cut from the bulk crystal, with 3 bilayers and an H-capped back. The lowest bilayer and its H are held. The best arrangements from annealing with the learned potential PET-MAD-S were at most 0.01 eV lower in DFT. For this record DFT relaxed all but the 27 held atoms of the slab's 81 (Si₅₄H₁₈O₉), in a periodic cell of 11.53 by 11.53 Å at 120° (1.15 nm²) that is 27.5 Å high. The cell's sides and the held atoms' places were set beforehand, with our DFT code, another plane-wave PAW code.", "dft": "Plane-wave PAW DFT in VASP 6.6.1, with a cutoff of 500 eV, a 2×2 mesh of k-points shifted from Γ by 0.5 and 0.5 of a step, Gaussian smearing of 0.01 eV and a dipole correction. Each gas is one molecule in a box, at the same cutoff. The PAW datasets are VASP's Br_GW, H_GW, O_GW_new and Si, whose projectors are applied in real space on slabs. Structures were converged on r²SCAN+rVV10's own forces, to 0.03 eV/Å unless a doubt says otherwise, by our optimiser, in which a learned potential only chooses the next point. Each energy is then a single point from a fresh start, with its total moment held at a whole number. Where a closed shell on a slab had orbitals that polarise easily, or a narrow gap, a start with opposed moments was tried too, and a triplet if that won, if the gap was narrow or, in r²SCAN+rVV10, if one atom had filled and empty levels close together. A molecule with a small gap was tried at other total moments. Other methods began from r²SCAN+rVV10's moments, and on a slab kept an open shell's total. The lowest state is given, and that search can miss a lower one. The values in HSE06-D3(BJ), rev-vdW-DF2 and RPBE are such single points on r²SCAN+rVV10's structures, and not those methods' own minima or saddles. RPBE has no dispersion term, so can put a state that dispersion binds, as it does a large adsorbed molecule, far too high. Short launches in RPBE start each run, seed its spins, and print the charges of r²SCAN+rVV10's orbitals, which they then hold still. Their energies and forces, of which VASP can warn, aren't used. HSE06's exact exchange is on VASP's coarser grid (PRECFOCK = Fast), which by an estimate puts about 1% of such cases off by 0.02 to 0.05 eV, or over 10% of a small value.", "search": "Paths were searched with the potential PET-MAD (PET-MAD-S 1.6, learned from r²SCAN without spin), with D3(BJ) added. From 3 choices of reacting atoms it relaxed 240 poses with the bonds half made, tried to climb from 19 of them to saddles, and drove the bonds from 78 other starts, and found 0 paths. 2 of the lowest paths were then tried in DFT. A path, or another reaction altogether, may exist. Beside those counts, a second search from 31 new starts, with another learned potential, offered DFT two further paths.", "zero_point_terms": "They are harmonic, from the vibrations of 11 atoms at and around the reacting bonds, with all the others held. DFT's are from central differences of 0.03 Å, which soften the turning of an X–H, so that a free H₂'s or HF's reads up to about 200i cm⁻¹. "}, "known_errors": ["Where 17 saddles from the same search were set against experiments, mostly for small molecules on silicon and metals, r²SCAN+rVV10's energy from the gas was off by 0.38 eV on average (70% of their mean size), and too low in 16. Against seven measured activation energies of eliminations from silanes, halodisilanes and germanes in the gas, r²SCAN+rVV10 with zero-point terms was off by 0.18 eV on average (8%), and missed our mark on the changes between like reactions (0.28 eV off, or about 100% of their mean size). On those molecules ωB97M-V (7%) and CCSD(T) (5%) met our marks. The highest step of one atom's removal didn't predict the measured activation energies of eight whole etches of Si and SiO₂, and missed our mark. Three of those, all by halogens or their atoms, had a stage for which no path to a stable product was found, and the other five were off by 0.8 eV on average (about 80%). These checks, and any counts of repeated searches, are from calculations in our DFT code, another code. The quickest 26 of 28 steps that were searched afresh in both codes had the same sort of outcome, though in one a search found only a part of the path. Their r²SCAN+rVV10 barriers and other energies differed by a mean 0.018 eV (under 2%), and by at most 0.05 eV but for two reaction energies (0.13 and 0.28 eV), whose searches probably found different products. The other 2 weren't compared.", "In a random 44 steps with a whole barrier, a harder search from another seed moved that by a mean 0.04 eV (3%), and lowered no highest saddle by over 0.05 eV, but in two it found only a barrier 0.3 or 0.5 eV (5 or 48%) higher. Of eight with a partial or stray path, it lowered one by 1.05 eV (75% of those barriers' mean). Of 11 with no barrier, it gave a saddle in one. ", "Energies are electronic ones, extrapolated to no smearing, with no zero-point, thermal or entropy terms and no spin–orbit coupling. They hold for this slab and coverage, and the slab's size wasn't varied for this case."], "doubts": ["The full, ordered layer is an idealised ending.", "Some of these results are doubtful; see the notes after them."], "reacting_bonds": {"mechanism_searched": "The reacting Si atom gains Br, and the Si atom from which it parts gains H.", "where_the_product's_search_began": "directly", "bonds_to_form": ["Si46–Br82", "Si37–H83"], "bonds_to_break": ["Br82–H83", "Si46–Si37"]}, "outcome": "No path for this step was found, so the barrier is unknown. The search ended thus: “It reacted in another way first.” The product is the lowest that a separate search with the potential found, relaxed by DFT.", "values": [{"quantity": "barrier", "definition": "No path was found.", "eV": null}, {"quantity": "reaction energy", "definition": "The energy of the surface after the step less that of the reactants apart. It's negative where the step releases energy.", "eV": {"r²SCAN+rVV10": -0.42, "HSE06-D3(BJ)": -0.37, "rev-vdW-DF2": -0.39, "RPBE": 0.52}, "agreement": "The slab's 3 methods with dispersion agree on the sign, and span 0.05 eV, or 12% of r²SCAN+rVV10's value. RPBE, without dispersion, has the opposite sign to r²SCAN+rVV10.", "zero_point_term_to_add_eV": {"r²SCAN+rVV10": 0.08}}], "states": {"about": "All of these are r²SCAN+rVV10's, unless a key names another method. An atom's number is its place in the cell, and a bonded neighbour is any atom within about 1.3 times the sum of the covalent radii, which at a saddle can be a mere contact. Energies count from the surface before the step, with any arriving gas far away. Stiff vibrations are the harmonic ones above 1300 cm⁻¹, of the atoms around the reacting bonds alone. A slab's gap and edges are those of the whole thin slab at its k-points, surface states and underside included, so they aren't the material's own. Those points omit Γ, so they can overstate even the slab's gap, and serve only to compare states. Where a molecule has no bound empty level, its LUMO is a state of its box. The dipole is the whole cell's, and is positive where its positive end is on top. Bader's charges are left out where their basins were doubtful, and on a slab with covalent bonds between like atoms, where their signs can mislead. Hirshfeld's are on another scale, and are usually several times smaller. ", "in_order": [{"state": "the surface before the step", "is": "a minimum", "lengths_Å": {"Si46–Si37": 2.35}, "stiff_vibrations_per_cm": [3772], "bonded_neighbours_Å": {"Si37": "Si50 2.34, Si31 2.35, Si46 2.35, Si49 2.35", "Si46": "O64 1.67, Si45 2.34, Si37 2.35, Si43 2.35"}, "hirshfeld_charges_e": {"Si37": -0.02, "Si46": 0.15}, "gap_eV": {"r²SCAN+rVV10": 1.3, "HSE06-D3(BJ)": 1.74}, "band_edges_from_the_vacuum_eV": {"r²SCAN+rVV10": {"highest_filled": -4.56, "lowest_empty": -3.26}, "HSE06-D3(BJ)": {"highest_filled": -4.91, "lowest_empty": -3.17}}, "dipole_e_Å": 0.24}, {"state": "the arriving gas", "is": "a molecule of HBr", "lengths_Å": {"Br82–H83": 1.42}, "stiff_vibrations_per_cm": [2650], "bonded_neighbours_Å": {"Br82": "H83 1.42", "H83": "Br82 1.42"}, "hirshfeld_charges_e": {"Br82": -0.09, "H83": 0.09}, "homo_lumo_gap_eV": {"r²SCAN+rVV10": 6.77, "HSE06-D3(BJ)": 7.31}}, {"state": "the surface after the step", "is": "a minimum", "energy_eV": -0.42, "lengths_Å": {"Si46–Br82": 2.27, "Si37–H83": 1.49, "Br82–H83": 2.87, "Si46–Si37": 3.48}, "stiff_vibrations_per_cm": [2101, 3386], "bonded_neighbours_Å": {"Si37": "H83 1.49, Si50 2.34, Si31 2.34, Si49 2.34", "Si46": "O64 1.67, Br82 2.27, Si45 2.37, Si43 2.38", "Br82": "Si46 2.27", "H83": "Si37 1.49"}, "hirshfeld_charges_e": {"Si37": 0.03, "Si46": 0.22, "Br82": -0.05, "H83": -0.1}, "gap_eV": {"r²SCAN+rVV10": 1.38, "HSE06-D3(BJ)": 1.81}, "band_edges_from_the_vacuum_eV": {"r²SCAN+rVV10": {"highest_filled": -4.94, "lowest_empty": -3.56}, "HSE06-D3(BJ)": {"highest_filled": -5.3, "lowest_empty": -3.48}}, "dipole_e_Å": 0.03}]}, "structures": {"about": "Positions in Å of the reacting groups and the atoms that hold them, with the vacuum along +z. The minima and saddles are r²SCAN+rVV10's. The slab is periodic in its plane, so two bonded atoms may be printed a cell apart.", "the surface before the step": "Si31 5.77 5.55 11.41; Si37 5.77 5.52 13.76; Si43 1.92 5.52 13.76; Si45 3.84 2.19 13.76; Si46 3.84 4.40 14.54; Si49 7.69 4.40 14.53; Si50 5.77 7.73 14.53; O64 3.84 4.29 16.20", "the surface after the step": "Si31 5.83 5.59 11.37; Si37 5.81 5.57 13.71; Si43 1.82 5.50 13.89; Si45 3.75 2.13 13.89; Si46 3.10 3.99 15.20; Si49 7.65 4.36 14.51; Si50 5.75 7.75 14.54; O64 2.05 3.29 16.30; Br82 4.58 4.85 16.69; H83 4.51 4.84 13.83"}, "notes_on_the_results": {"doubts": ["One of the potential's lowest adsorbed complexes reacted as DFT relaxed it, by this step or another, so there may be a way with no barrier."]}, "run_times": ["search for the step's paths with the learned potential PET-MAD and D3(BJ), 2 runs (83 atoms): 5,944 to 6,550 s each on 16 vCPUs (AMD EPYC).", "starts for a second search with the learned potential PET-MAD and D3(BJ), 2 runs (83 atoms): 260 to 279 s each on 8 vCPUs (AMD EPYC).", "searches for saddles and their ends with a learned potential, and not DFT, 2 runs (83 atoms): 102 to 138 s each on one shared H100.", "single points on a second search's paths with the learned potential PET-MAD and D3(BJ), 2 runs (83 atoms): 59 to 60 s each on 4 vCPUs (AMD EPYC, Intel Xeon).", "r²SCAN+rVV10 relaxation in VASP, with the learned potential PET-MAD choosing the steps, 4 runs (81 to 83 atoms): 418 to 1,805 s each on 32 vCPUs (AMD EPYC, Intel Xeon).", "r²SCAN+rVV10 single point in VASP, after a rough start in RPBE, 4 runs (81 to 83 atoms): 267 to 534 s each on 32 vCPUs (AMD EPYC, Intel Xeon).", "r²SCAN+rVV10 relaxation of a molecule in VASP, with the learned potential PET-MAD choosing the steps (2 atoms): 61 s on 8 vCPUs (AMD EPYC).", "r²SCAN+rVV10 single point of a molecule in VASP, after a rough start in RPBE (2 atoms): 95 s on 8 vCPUs (AMD EPYC).", "r²SCAN+rVV10 search for saddles and their ends in VASP, with the learned potential PET-MAD choosing the steps, 2 runs (83 atoms): 8,940 to 10,780 s each on 32 vCPUs (AMD EPYC, Intel Xeon).", "search for the lowest product with the learned potential PET-MAD and D3(BJ) (83 atoms): 256 s on 16 vCPUs (AMD EPYC).", "rev-vdW-DF2 single point of a molecule in VASP, after a rough start in RPBE (2 atoms): 32 s on 8 vCPUs (AMD EPYC).", "RPBE single point of a molecule in VASP, after a rough start in RPBE (2 atoms): 15 s on 8 vCPUs (AMD EPYC).", "HSE06-D3(BJ) single point of a molecule in VASP, after a rough start in RPBE (2 atoms): 23 s on 8 vCPUs (AMD EPYC).", "rev-vdW-DF2 single point in VASP, after a rough start in RPBE, 2 runs (81 to 83 atoms): 247 to 351 s each on 16 vCPUs (AMD EPYC).", "RPBE single point in VASP, after a rough start in RPBE, 2 runs (81 to 83 atoms): 184 to 194 s each on 16 vCPUs (AMD EPYC, Intel Xeon).", "HSE06-D3(BJ) single point in VASP, after a rough start in RPBE, 2 runs (81 to 83 atoms): 937 to 943 s each on 32 vCPUs (AMD EPYC, Intel Xeon).", "r²SCAN+rVV10 force constants by finite differences in VASP, 2 runs (81 to 83 atoms): 4,787 to 5,915 s each on 32 vCPUs (AMD EPYC, Intel Xeon).", "r²SCAN+rVV10 force constants by finite differences in VASP (2 atoms): 238 s on 8 vCPUs (AMD EPYC)."]}